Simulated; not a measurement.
{"formula": "C14H13IN2O3", "space_group": "P-1", "property": "refractive index and optical absorption", "method": {"name": "r²SCAN+rVV10 by independent particles, moved to HSE06's gap, without excitons, local fields, phonons or spin–orbit coupling", "program": "dft", "known_error": "In our tests on three crystals of molecules or rare-gas atoms the refractive index was 6 to 9% too high, partly because their relaxed cells are denser than the measured ones."}, "notes": ["Local fields, which are strong in a molecule or a molecular ion, would lower the index most along its bonds, and can halve the birefringence, though they hardly changed a carbonate's. If p, d or f levels of I form a band edge, spin–orbit coupling mixes them, which can brighten a weak or forbidden transition, though not one that parity forbids, and can shrink the spread between polarisations.", "The onsets rest on HSE06's gap, which is too narrow in such crystals, and leave out excitons, which lower a real edge and so take back much of that error, or reverse it. In our two tests, that gap lay 0.3 and 0.4 eV above the measured edge of absorption.", "Coordinates of k are in the reciprocal axes of the conventional cell.", "The remaining notes are on the crystal's structure and ground state.", "In a crystal of molecules, the gap in r²SCAN+rVV10 was typically 35 to 45% narrower than by G₀W₀ in our tests."], "values": {"refractive_index_at_long_wavelengths": 1.9, "electronic_permittivity": 3.64, "refractive_index_at_589_nm": 2.01, "refractive_index_at_589_nm_by_polarisation": {"at 32° from b": 1.69, "at 39° from a": 1.95, "at 30° from c": 2.4}, "birefringence_at_long_wavelengths": 0.498, "birefringence_at_589_nm": 0.705, "abbe_number": 8.0, "onset_of_direct_absorption_at_1_per_μm_eV": 3.13, "onset_above_band_gap_eV": 0.03, "onset_of_direct_absorption_at_10_per_μm_eV": 3.19, "direct_absorption_at_589_nm_per_μm": 0, "efficiency_of_an_ideal_solar_cell_0.5_μm_thick_by_direct_absorption_percent": 2.8}, "structure": {"cell": {"a": 7.761, "b": 9.486, "c": 10.046, "alpha": 114.08, "beta": 91.57, "gamma": 97.04}, "sites": [["C", "2i", 0.0042, 0.2819, 0.2837], ["C", "2i", 0.0614, 0.321, 0.4282], ["C", "2i", 0.1364, 0.7705, 0.1393], ["C", "2i", 0.1213, 0.2577, 0.1772], ["C", "2i", 0.1438, 0.9167, 0.2582], ["C", "2i", 0.2191, 0.9424, 0.3944], ["C", "2i", 0.2151, 0.6542, 0.1607], ["C", "2i", 0.1949, 0.3656, 0.7083], ["C", "2i", 0.2397, 0.3381, 0.4662], ["C", "2i", 0.288, 0.8229, 0.4152], ["C", "2i", 0.289, 0.6792, 0.2961], ["C", "2i", 0.3, 0.2789, 0.216], ["C", "2i", 0.3586, 0.3213, 0.3602], ["C", "2i", 0.3436, 0.9749, 0.6717], ["H", "2i", 0.0324, 0.663, 0.4911], ["H", "2i", 0.0907, 1.0099, 0.2444], ["H", "2i", 0.1337, 0.7352, 0.7493], ["H", "2i", 0.1246, 0.466, 0.7451], ["H", "2i", 0.1026, 0.2574, 0.6649], ["H", "2i", 0.2239, 0.056, 0.484], ["H", "2i", 0.2117, 0.5422, 0.0686], ["H", "2i", 0.2079, 0.9928, 0.6861], ["H", "2i", 0.2776, 0.3703, 0.7997], ["H", "2i", 0.348, 0.5896, 0.3133], ["H", "2i", 0.3975, 0.9577, 0.7641], ["H", "2i", 0.4194, 0.0765, 0.6651], ["H", "2i", 0.496, 0.3391, 0.3935], ["O", "2i", 0.1157, 0.0883, 0.9349], ["O", "2i", 0.3108, 0.369, 0.6009], ["O", "2i", 0.3562, 0.8354, 0.5451], ["N", "2i", 0.0612, 0.7235, -0.0026], ["N", "2i", 0.054, 0.2019, 0.0262], ["I", "2i", 0.4906, 0.266, 0.0688]], "relaxed_in": "r²SCAN+rVV10", "starting_structure": "a measured one from the Crystallography Open Database"}, "ground_state": {"method": "r²SCAN+rVV10", "program": "dft", "energy_above_hull_meV_per_atom": 361, "magnetic_order": "none"}, "notes_on_the_results": {"notes": ["Every transition is moved up by 0.72 eV, which makes the least direct gap 3.12 eV, as in HSE06. The band gap in HSE06 is 3.10 eV, and without phonons nothing is absorbed between the two.", "The transition across r²SCAN+rVV10's least direct gap, at the zone-boundary point k = (0.5, 0, −0.5), is forbidden or nearly so: its Kane energy 2|p|²/m is under 0.01 eV. The first transition at that point whose mean Kane energy is 1 eV or more lies 0.08 eV higher. But absorption is strong just above that gap, so the transition across the least direct gap doesn't describe the edge.", "Some polarisation reaches 1 per μm at 3.12 eV, and each has done so by 3.74 eV. But they don't all reach it at once until 3.91 eV.", "Up to 10 eV, the mean ε₂, smoothed by 0.1 eV, has 6 peaks, of which the lowest in energy and the most prominent are 7.7 at 3.3 eV, 3.0 at 5.1 eV, 3.6 at 5.8 eV and 2.2 at 8.0 eV.", "The mean indices, the absorption, its onsets and the efficiency are from n and k averaged over the three principal polarisations, whose permittivities are the eigenvalues of the complex tensor. The electronic permittivity is the mean of those eigenvalues in the static limit, and so needn't be the mean index squared.", "Sunlight (AM1.5G) offers 1.4 mA/cm² above the band gap of 3.10 eV, of which a film 500 nm thick on a mirror, with no reflection at its front, absorbs 1.1. With only the radiative loss of a perfect absorber with that gap, a film's efficiency would be 2.8%.", "At photon energies where a polarisation has a negative ε₁ and an ε₂ under 0.05, it reflects light and hardly absorbs it, so its k counts as zero in the absorption, the onsets and the efficiency. That holds for a uniform film, and for these smeared lines, which have no far tails. Lines with tails could absorb much of that light, and so could a film of very fine grains, unless all three ε₁ are negative. Counting that k would raise the efficiency from 2.8 to 3.2%.", "The remaining notes are on the crystal's structure and ground state.", "Its volume ends 8% smaller than in the measured structure from which it began. The calculation leaves out thermal and zero-point expansion."]}, "run_times": {"this_property": ["HSE06 single point with band energies (66 atoms, 18 k-points, bands at 6 k-points): 25 s on 32 vCPUs (AMD EPYC).", "r²SCAN+rVV10 single point with independent-particle optics (66 atoms, 36 k-points, 275 bands, k·p interpolation between the k-points): 72 s on 16 vCPUs (AMD EPYC).", "r²SCAN+rVV10 single point with independent-particle optics (66 atoms, 36 k-points, 1 k-point for the optics, 86 empty bands): 31 s on 16 vCPUs (AMD EPYC).", "Together these used 41 vCPU-minutes."]}}